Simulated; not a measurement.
{"formula": "Ca2Pd3", "space_group": "Immm", "property": "Bader charges", "method": {"name": "r²SCAN, with Bader's analysis of the density", "program": "our DFT code", "known_error": "In our tests on over 100 crystals, our DFT code's and VASP's mean charges of an element differed by 0.01 e in the median, and by about 0.3 e at most, in perchlorates, where our DFT code's match a calculation with all the electrons."}, "notes": ["Sites are numbered by element in the order of the structure's list, and are given only where an element's atoms differ by 0.05 e or more.", "A Bader charge is not an oxidation state: in a salt it's usually smaller, and in an alloy it also counts how the atoms share the space.", "Our own script averages the atoms' charges, and gives any maximum of the density on a bond between two like atoms of a non-metal or metalloid to those atoms.", "Electrons between the atoms, as in an electride, count as an atom's unless the density has a maximum there."], "values": {"mean_charges_e": {"Ca": 1.37, "Pd": -0.92}, "charges_of_unlike_sites_e": {"Pd1": -0.83, "Pd2": -0.96}, "mean_basin_volumes_Å3": {"Ca": 14.1, "Pd": 25.5}}, "structure": {"cell": {"a": 4.513, "b": 5.5, "c": 8.437}, "sites": [["Ca", "4i", 0, 0, 0.3002], ["Pd", "2b", 0, 0.5, 0.5], ["Pd", "4g", 0, 0.2594, 0]], "relaxed_in": "r²SCAN", "starting_structure": "a calculated one from the Alexandria database"}, "ground_state": {"method": "r²SCAN", "program": "our DFT code", "energy_above_hull_meV_per_atom": 7, "magnetic_order": "none"}, "run_times": {"this_property": ["Our DFT code, r²SCAN single point with Bader charges (5 atoms, 864 k-points): 16 s on 4 vCPUs (AMD EPYC)."]}}